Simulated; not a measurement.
{"formula": "YIrP", "space_group": "I4_1md", "property": "optical response and colour of a metal", "method": {"name": "r²SCAN", "program": "dft", "known_error": "In our tests on 21 metals, its reflectance near 633 nm missed the measured one by 4 percentage points in the median, but by 19 to 28 in copper, TiN and AuAl₂, and in an earlier test by 38 in VN."}, "notes": ["The spectrum is that of independent particles, without local fields or spin–orbit coupling. The free electrons' damping isn't calculated, but taken as 0.1 eV. The transitions between bands are smeared by 0.1 eV, and their lifetimes, which would smooth peaks and dips, are left out.", "A reflectance is a flat surface's at normal incidence, and the colour is that of its mirror reflection in daylight. They and ε are means over polarisations. The film is free-standing and has that mean ε, and the sunlight is AM1.5G. The sphere is far smaller than the wavelength, and a value for a range is a mean over photon energy. The dip is the lowest clear local minimum from 390 to 750 nm, and its place is only rough.", "The lowest plasmon is taken as the first energy at which ε₁ rises through zero with an ε₂ under 2, or under 5 if that zero is sharp. The strongest peak of energy loss can lie far higher. Over 8 eV ε₁ often grazes zero, so the plasmon can be many eV wide, and another zero could have counted. Its energy hasn't been tested against measurement."], "caution": "The crystal's structure or ground state is in some doubt; see the notes after the results.", "structure": {"cell": {"a": 3.975, "c": 14.17}, "sites": [["Y", "4a", 0, 0, 0], ["Ir", "4a", 0, 0, 0.4121], ["P", "4a", 0, 0, 0.5769]], "relaxed_in": "r²SCAN", "starting_structure": "a calculated one from the Open Quantum Materials Database"}, "values": {"unscreened_plasma_energy_of_free_electrons_eV": 3.85, "least_unscreened_plasma_energy_over_polarisations_eV": 3.02, "polarisation_of_plasmon_and_onset": "across c", "lowest_plasmon_eV": 18.45, "interband_onset_eV": null, "reflectance_percent": {"450 nm": 45, "550 nm": 47, "633 nm": 48, "650 nm": 49}, "permittivity_at_633_nm": {"ε1": 1.7, "ε2": 15}, "dip_in_reflectance": {"wavelength_nm": 570, "reflectance_percent": 45}, "interband_ε2": {"0.5 eV": 46, "0.75 eV": 19, "1 eV": 24, "1.25 eV": 20, "1.5 eV": 19, "2 eV": 14, "3 eV": 9.5, "5 eV": 8.2}, "colour_CIELAB": {"L*": 74, "a*": -3, "b*": 2, "C*": 3}, "sunlight_absorbed_by_an_opaque_piece_percent": 48, "daylight_through_a_10_nm_film_percent": 29, "width_of_hyperbolic_range_eV": 0.0, "absorption_of_a_small_sphere_in_water_um2_per_um3": {"400 to 700 nm": 19, "700 to 1350 nm": 7.2}, "mean_interband_ε2_from_800_to_2500_nm": 22}, "ground_state": {"method": "r²SCAN", "program": "dft", "energy_above_hull_meV_per_atom": 15, "magnetic_order": "none"}, "notes_on_the_results": {"notes": ["The free electrons' plasma energy is 3.85 eV (4.2 across c and 3.0 along c). The plasmon is given for light polarised across c, where the crystal conducts best. That polarisation's ε₁ first rises through zero at 1.31 eV, but with an ε₂ of 9.6 that is too damped to count as a plasmon. The lowest zero that is sharp, or has little loss, is the plasmon at 18.45 eV.", "Up to 8 eV, the mean ε₂ of the transitions between bands has a local peak of 8.2 at 5.0 eV. For light polarised across c, the ε₂ of the transitions between bands is already over 1 at 0.3 eV, the lowest energy that is looked at, so no onset is given. A clear window, in which it stays under 1 just above the plasmon, is looked for only where the plasmon lies under 5 eV.", "At 633 nm, by axis, ε is 5.0 + 14i across c and −4.9 + 16i along c. Depending on the polarisation, it reflects 43% across c and 57% along c, a contrast of 13 points by the unrounded values.", "Between 0.5 and 5 eV, a small sphere of it in water absorbs with its most prominent peak at 3.52 eV, where its cross-section for each volume is 39 μm² per μm³ and ε is 0.18 + 6.2i for the polarisation that absorbs most. The sphere's plasmon needs ε₁ near −3.5 and a small ε₂.", "From 1.49 eV to 2.18 eV, ε₁ is negative for one polarisation and positive for another, and that is the widest of several such stretches. But to count as hyperbolic it has to be larger in size than ε₂ in both, and no such range is 0.05 eV wide. Within that stretch it comes nearest at 1.70 eV, where ε is 6.1 + 15i across c and −12 + 27i along c.", "The remaining notes are on the crystal's structure and ground state.", "The crystal lies 15 meV per atom above another structure of this formula, one from Alexandria in space group P2_13."]}, "run_times": {"this_property": ["r²SCAN single point with independent-particle optics (6 atoms, 512 k-points, 54 empty bands): 9.4 min on 4 vCPUs (AMD EPYC)."]}}